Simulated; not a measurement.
{"formula": "LiPd2Ge", "space_group": "Fm-3m", "property": "sound speeds, the Debye temperature, and rough estimates of the thermal conductivity", "method": {"name": "Christoffel's equation for sound, starting from the crystal as relaxed in AM05", "program": "VASP 6.6.1", "run_in": "AM05", "by_quantity": ["Debye temperature, longitudinal speed of sound, transverse speed of sound: AM05, from the elastic constants"], "in_general": "The elastic constants, from strained cells in the ground state's own method, give the speeds and the Debye temperature. Cahill's model gives the conductivity of a glass, and Slack's formula a rough one for the crystal, with no scattering calculated and the anharmonicity guessed from Poisson's ratio. In our test on 51 measured crystals, with r²SCAN's elastic constants, Slack's was typically off by a factor of 2.6, either way. The ground state's own program gives the stresses. Our own scripts fit the elastic constants to them, and apply the published formulas."}, "values": {"longitudinal_sound_speed_of_a_polycrystal_in_km/s": 4.57, "shear_sound_speed_of_a_polycrystal_in_km/s": 1.96, "Debye_mean_of_the_sound_speeds_in_km/s": 2.07, "highest_sound_speed_in_any_direction_in_km/s": 5.22, "lowest_sound_speed_in_any_direction_in_km/s": 1.0, "acoustic_impedance_of_a_polycrystal_in_MRayl": 41.5, "Debye_temperature_from_the_elastic_constants_in_K": 259, "least_lattice_thermal_conductivity_at_300_K_by_Cahill's_model_in_W/(m_K)": 0.77, "lattice_thermal_conductivity_at_300_K_by_Slack's_formula_in_W/(m_K)": null}, "structure": {"cell": {"a": 5.981}, "sites": [["Li", "4a", 0, 0, 0], ["Pd", "8c", 0.25, 0.25, 0.25], ["Ge", "4b", 0.5, 0.5, 0.5]], "relaxed_in": "AM05", "starting_structure": "a calculated one from the Materials Project"}, "notes_on_the_results": {"notes": ["Sound, from the elastic constants by VASP's AM05: in a polycrystal 4.57 km/s lengthwise and 1.96 in shear, from a bulk modulus of 143 GPa, a shear modulus of 35.0 GPa and a density of 9.08 g/cm³. Its acoustic impedance is 41.5 MRayl.", "The three waves' speeds in km/s are 4.13, 2.94 and 2.94 along a. Over all directions they range from 1.00 to 5.22.", "Debye temperature: 259 K, from a mean speed of 2.07 km/s, which is over the single crystal's directions and weights the slowest waves most.", "Cahill's model gives 0.77 W/(m K) at 300 K for the conductivity that its lattice would have as a glass, which is roughly the least that it could have.", "In AM05 it is a metal, whose electrons carry and scatter heat, so Slack's estimate is left out."]}, "run_times": {"this_calculation": ["The learned potential PET-OMat, finite-difference Hessian to precondition DFT's relaxation, 2 runs (4 atoms): 9 s each on 4 vCPUs (Intel Xeon).", "VASP, AM05 relaxation in a fixed cell for the elastic constants, 2 runs (4 atoms, 18×18×18 k-mesh, 2 steps): 4.5 to 5.9 min each on 16 vCPUs.", "Together these used 2.8 vCPU-hours."]}}